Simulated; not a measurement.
{"formula": "NbFePt4", "space_group": "C2/m", "property": "magnetic ground state among collinear orders", "method": {"name": "r²SCAN", "program": "dft", "known_error": "On metals of V to Ni other than oxides and halides in our tests, it told rightly whether a magnet has a net moment or is an antiferromagnet in 82 of 96, made strong magnets' net moments 14% too large on average, and gave moments to 13 of 22 that have no magnetic order. Its competing phases and elements may have used any of our builds. Put on one zero, their energies agreed within 0.13 meV per atom in nine of ten, but about one magnetic run in fifty ended in another state."}, "notes": ["The moments are spins alone, and a site's is that within a sphere whose radius is about 0.4 of its atom's shortest bond.", "A label such as Pt1 counts that element's sites, in the structure's order.", "The values with spin–orbit coupling rest on a further run, with no atom moved and the spins started along c. All the others leave it out.", "Moments that are too large can reverse the polarisation's sign, as they do in iron.", "r²SCAN puts the magnetic metals Cr, Fe and Co too low in energy beside many of their compounds, so one that has been made can seem unstable, most of all where that element is among its competing phases.", "In our tests r²SCAN made most magnetic metals' net moments too large, a few by over half. A weak moment can be several times too large, and even a large one may not be real."], "caution": "Some of these results are doubtful; see the notes after them.", "structure": {"cell": {"a": 4.769, "b": 8.467, "c": 4.769, "beta": 109.04}, "sites": [["Nb", "2a", 0, 0, 0], ["Fe", "2d", 0, 0.5, 0.5], ["Pt", "4g", 0, 0.3375, 0], ["Pt", "4h", 0, 0.1627, 0.5]], "relaxed_in": "r²SCAN", "starting_structure": "a calculated one from the Alexandria database"}, "values": {"magnetic_order": "ferromagnetic", "kind_of_order_is_decided_in_this_method": false, "net_moment_μB_per_formula_unit": 3.23, "magnetisation_T": 0.41, "site_moments_μB": {"Nb": -0.21, "Fe": 3.25, "Pt1": 0.1, "Pt2": 0.09}, "spin_polarisation_at_fermi_level_percent": -17, "with_spin_orbit": {"sizes_of_spin_moments_μB": {"Nb": 0.2, "Fe": 3.23}, "net_spin_moment_μB_per_formula_unit": 3.2}, "without_it_on_the_same_k_points": {"sizes_of_spin_moments_μB": {"Nb": 0.21, "Fe": 3.24}, "net_spin_moment_μB_per_formula_unit": 3.22}, "list_of_orders": [{"order": "parallel spins", "energy_meV_per_magnetic_atom": 0}, {"order": "spins opposed in 1/4 of the Fe–Fe pairs at 4.77 Å and 1/4 at 4.86 Å", "energy_meV_per_magnetic_atom": 4.4}, {"order": "spins opposed in half of the Fe–Fe pairs at 4.77 Å and half at 4.86 Å", "energy_meV_per_magnetic_atom": 26}, {"order": "spins opposed in half of the Fe–Fe pairs at 4.77 Å and all at 4.86 Å", "energy_meV_per_magnetic_atom": 29}, {"order": "spins opposed in all of the Fe–Fe pairs at 4.77 Å and half at 4.86 Å", "energy_meV_per_magnetic_atom": 52}]}, "ground_state": {"method": "r²SCAN", "program": "dft", "energy_above_hull_meV_per_atom": 81}, "notes_on_the_results": {"notes": ["By their coarse meshes of k-points, the list's energies can be several meV off.", "The polarisation is averaged over about 0.1 eV, and is negative since it favours the minority spin.", "The magnetic order is undecided, since the lowest states are too close to rank with confidence. One of them has opposed spins and no net moment, and the values are for another.", "This is the lowest state found from nine collinear starts. The list's distances and energies, per Fe, are from rougher runs with fewer k-points, on the structure relaxed from parallel spins. With the two compared states relaxed and with the full k-points, the best other state lies 0.9 meV per Fe higher. The best other state turns over less often than the simplest orders do, as with two layers up and two down, or unevenly, as with one spin in four. Against parallel spins, the lowest of the simplest lies at +23 meV per Fe with the full k-points. The list leaves out further states, from +30 up."]}}